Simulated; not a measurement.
{"formula": "YWO4Cl", "space_group": "C2/m", "property": "band gap", "method": {"name": "HSE06, without phonons or spin–orbit coupling, but for the values that name the coupling", "program": "dft"}, "notes": ["HSE06's band edges were sought on its k-mesh, at points where the ground state's bands lie at or near their edges, and where its own levels pointed to a narrower gap. So a place that symmetry doesn't fix is usually taken from those bands, and is only rough.", "The change that spin–orbit coupling makes to the gap is from HSE06 made self-consistent with it.", "Coordinates of k are in the reciprocal axes of the conventional cell."], "structure": {"cell": {"a": 10.268, "b": 7.257, "c": 6.866, "beta": 107.57}, "sites": [["Y", "4i", 0.2228, 0, 0.1154], ["W", "4i", 0.3633, 0, 0.7336], ["O", "4i", 0.297, 0, 0.4662], ["O", "4i", 0.4563, 0, 0.1945], ["O", "8j", 0.1999, 0.3093, 0.1555], ["Cl", "4i", 0.0106, 0, 0.7649]], "relaxed_in": "r²SCAN", "starting_structure": "a calculated one from the Materials Project"}, "values": {"band_gap_eV": 4.53, "gap_type": "indirect", "valence_top_at": "zone-boundary point k = (0.5, 0.5, 0)", "conduction_bottom_at": "zone-boundary point k = (0, 0, 0.5)", "least_direct_gap_eV": 4.91, "least_direct_gap_at": "near k = (0.03, 0, 0.11)", "band_gap_with_spin_orbit_eV": 4.52, "least_direct_gap_with_spin_orbit_eV": 4.88}, "ground_state": {"method": "r²SCAN", "program": "dft", "energy_above_hull_meV_per_atom": 0, "band_gap_eV": 3.66, "band_gap_with_spin_orbit_eV": 3.64, "magnetic_order": "none"}, "notes_on_the_results": {"on_the_method": {"known_error": "In our tests on 35 oxides of early transition metals to which it gave over 4 eV, HSE06's gap was always wider than the measured one, mostly an edge of absorption, by 1.0 eV on average."}}, "run_times": {"this_property": ["HSE06 single point with band energies, 2 runs (14 atoms): 12 s (18 k-points, bands at 2 k-points) and 14 s (3×3×3 k-mesh, bands at 7 k-points) on 16 vCPUs (AMD EPYC).", "HSE06+SOC single point with band energies (14 atoms, 18 k-points, bands at 2 k-points): 70 s on 16 vCPUs (AMD EPYC).", "Together these used 26 vCPU-minutes."]}}